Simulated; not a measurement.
{"formula": "CaMn2AsN", "space_group": "Cmcm", "property": "relaxed structure and formation energy", "method": {"name": "r²SCAN", "program": "dft", "known_error": "On compounds other than oxides and halides in our tests, it missed measured formation enthalpies by 0.06 eV per atom and volumes by 1.6% on average. Its competing phases and elements may have used any of our builds. Put on one zero, their energies agreed within 0.13 meV per atom in nine of ten, but about one magnetic run in fifty ended in another state."}, "notes": ["A learned potential took the relaxation's first steps, and DFT finished it. No distortion of lower symmetry was looked for, except any that an order of spins or orbitals brings, so the crystal may be unstable against one.", "The hull is built from a list of measured and predicted phases of these elements, in the same method. Most of those were relaxed by a learned potential and then loosely by DFT, which in a few left the potential's cell as it was.", "In our tests the cohesive energies of 22 transition metals missed by 0.4 eV per atom on average, and a compound carries its elements' errors in proportion.", "Our list of phases has no other structure of this formula, so none was compared.", "r²SCAN can choose the wrong magnetic order, or give one to a crystal that really has none."], "caution": "Some of these results are doubtful; see the notes after them.", "structure": {"cell": {"a": 3.763, "b": 11.662, "c": 7.257}, "sites": [["Ca", "4c", 0, 0.4666, 0.25], ["Mn", "8f", 0, 0.1573, 0.0527], ["As", "4c", 0, 0.7368, 0.25], ["N", "4a", 0, 0, 0]], "relaxed_in": "r²SCAN", "before_relaxation": {"source": "a calculated one, made by putting other elements into a structure from the Materials Project or the Crystallography Open Database and relaxing it with the learned potential PET-OMat", "space_group": "Cmcm", "cell": {"a": 3.746, "b": 10.638, "c": 7.032}, "sites": [["Ca", "4c", 0, 0.4575, 0.25], ["Mn", "8f", 0, 0.1624, 0.0555], ["As", "4c", 0, 0.7327, 0.25], ["N", "4a", 0, 0, 0]]}}, "values": {"formation_energy_eV_per_atom": -0.874, "energy_above_hull_meV_per_atom": 5, "cohesive_energy_eV_per_atom": 4.11, "band_gap_eV": 0.62, "gap_is_direct": false, "least_direct_gap_eV": 0.64, "density_g_per_cm3": 4.98, "volume_Å3_per_atom": 15.92, "magnetic_order": "antiferromagnetic", "kind_of_order_is_decided_in_this_method": true, "net_moment_μB_per_formula_unit": 0.0, "dimensions_of_bonding": 3, "is_polar": false, "nearest_neighbours_Å": {"Mn–N": 1.87, "Mn–As": 2.52, "Ca–N": 2.64}, "neighbours": {"Ca": "4 N at 2.64 Å, 3 As (1 at 3.15 and 2 at 3.27 Å) and 8 Mn (4 at 3.23 and 4 at 3.25 Å)", "Mn": "1 N at 1.87 Å, 3 As (1 at 2.52 and 2 at 2.54 Å) and 3 Mn (1 at 2.86 and 2 at 2.97 Å) [MnNAs₃ tetrahedron, angles 96 to 118°]", "As": "6 Mn (2 at 2.52 and 4 at 2.54 Å) and 3 Ca (1 at 3.15 and 2 at 3.27 Å)", "N": "2 Mn at 1.87 Å (180° apart) and 4 Ca at 2.64 Å"}, "shortest_distances_of_other_pairs_Å": {"Ca–Ca": 3.71}, "lowest_mixture_of_other_formulas": [{"formula": "Mn3N2", "space_group": "I4/mmm", "share_of_atoms": 0.5, "formation_energy_eV_per_atom": -0.585, "structure_is_from": "the Materials Project"}, {"formula": "Ca2MnAs2", "space_group": "Ibam", "share_of_atoms": 0.5, "formation_energy_eV_per_atom": -1.173, "structure_is_from": "our own calculations"}], "energy_above_that_mixture_meV_per_atom": 5}, "notes_on_the_results": {"notes": ["Through its 3 As and 4 N, Ca shares faces with 2 Ca, edges with 2 Ca and 10 Mn, and corners with 8 Ca and 6 Mn. Through its 3 As and 1 N, Mn shares edges with 5 Ca and 3 Mn, and corners with 3 Ca and 10 Mn (Mn–N/As–Mn 96 to 180°).", "The formation energy is relative to fcc Ca, antiferromagnetic δ-Mn (lower in r²SCAN than its usual form), black As (not its usual form) and N₂ molecules.", "The band gap is indirect, from a point near k = (0, 0.51, 0) to the zone-boundary point k = (0, 1, 0). At their nearest, the two edges' k-points lie 0.27 Å⁻¹ apart. The least direct gap lies at a point near k = (0, 0.68, 0). Here k is in the reciprocal axes of the conventional cell.", "Without a U, the gap in r²SCAN of a compound with moments on an open d shell can be several times too narrow."]}, "run_times": {"relaxation_and_ground_state": ["r²SCAN single point, 2 runs (10 atoms, spin-polarised): 24 s (72 k-points) and 48 s (600 k-points) on 4 vCPUs.", "r²SCAN relaxation, 2 runs (10 atoms, spin-polarised): 60 s (240 k-points, 4 steps) and 1.8 min (300 k-points, 12 steps) on 4 vCPUs (Intel Xeon).", "r²SCAN single point, 8 runs (10 atoms): from 12 s (288 k-points, light settings) to 33 s (324 k-points, spin-polarised, light settings) on 4 vCPUs (AMD EPYC), summing to 3.5 min.", "r²SCAN single point, 13 runs (spin-polarised, light settings): from 10 s (10 atoms, 288 k-points) to 18 s (20 atoms, 200 k-points) on 16 vCPUs (AMD EPYC), summing to 3.3 min.", "r²SCAN relaxation, 3 runs (spin-polarised, 7 steps): from 15 s (10 atoms, 120 k-points) to 22 s (10 atoms, 240 k-points) on 16 vCPUs (AMD EPYC), summing to 57 s.", "r²SCAN single point with band energies, 2 runs (10 atoms, 240 k-points, spin-polarised): 17 s (bands at 26 k-points) and 25 s (bands at 167 k-points) on 16 vCPUs (AMD EPYC).", "r²SCAN single point with band energies (10 atoms, 240 k-points, bands at 14 k-points, spin-polarised): 34 s on 4 vCPUs (AMD EPYC).", "Together these used 1.9 vCPU-hours."]}}